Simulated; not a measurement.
{"material": "amorphous B₀.₆Al₀.₄O₀.₉₁N₀.₃₉ on 4H-SiC", "family": "amorphous insulators on GaN and silicon carbide", "design": {"channel": "4H-SiC", "host": "B", "guest": "Al", "share": 0.4, "nitrogen": 0.3}, "what": "one periodic stack of amorphous B₀.₆Al₀.₄O₀.₉₁N₀.₃₉ and 4H-SiC(0001), with two interfaces", "formula": "Al22B33C120H24N25O57Si120", "method": "Quenched from the melt with the learned potential PET-MAD, and partly relaxed in r²SCAN with the channel's inner planes held. The barriers use this stack's line-up, HSE06 edges for the channel, and dielectric-dependent PBE0 edges for the vibrating glass. The channel is two mirrored halves, whose backs are capped with hydrogen and face each other across a gap.", "check_against_measurements": {"summary": "Barriers for holes were compared with 18 photoemission values from three groups, mostly of simple oxides on GaN. A change of insulator within one group's values was 0.63 eV off, against 1.03 eV for predicting no change, but among the metal oxides alone it was hardly better than predicting no change. Barriers for electrons failed the same check (1.6 eV off, no better than no change), and oxynitrides, the interface's own dipole and the other properties are unchecked.", "properties": {"barrier for holes": {"bar": "missed, with an error in a change of 0.63 eV, where 0.5 was allowed and predicting no change gives 1.03", "least_change_taken_as_resolved": "0.65 eV"}}, "failed": {"barrier for electrons": "an error in a change of 1.63 eV, against a bar of 0.50 and 1.60 for predicting no change"}}, "known_limit": "Against 12 measured cases on GaN and SiC, ten of this method's conduction edges were within about 0.8 eV, as often high as low. MgO's was about 3 eV too low, and that of an oxide of Al and Ti 1.5 eV too high. So a change in the barrier for electrons between insulators was no better than predicting none.", "caveats": ["By our own rule, a cell is partly crystallised if its cations' strongest Bragg peak is over half a perfect crystal's. Glassy ones have 0.15 to 0.4 of it, and some lie between.", "The hybrid's gaps of these glasses can miss those of real films by about 2 eV either way. Silica's is 9.9 eV against a measured 8.9 (Afanas'ev and Stesmans, 2000), and MgO's barriers on GaN are 2.3 eV for holes and 0.1 for electrons, against a measured 1.2 and 2.8 (Supardan and colleagues, 2019)."], "quench_ps": 13.8, "partly_crystallised": false, "strongest_bragg_peak_of_the_cations": 0.134, "barriers_ev": {"electrons": 2.033, "holes": 1.383}, "r2scan_gap_at_one_k_point_ev": 1.728, "largest_force_left_ev_angstrom": 0.081, "structure_from_learned_potential": {"lattice_angstrom": [[9.228, 5.328, 0.0], [-9.228, 5.328, 0.0], [0.0, 0.0, 46.077]], "sites_fractional": [["Si", 0.0013, 0.5086, 0.5959], ["Si", 0.1779, 0.843, 0.5953], ["Si", 0.0013, 0.0155, 0.5974], ["Si", 0.1655, 0.3392, 0.5867], ["Si", 0.3311, 0.6703, 0.5951], ["Si", 0.3298, 0.1778, 0.5948], ["Si", 0.5041, 0.5086, 0.5947], ["Si", 0.662, 0.8321, 0.5939], ["Si", 0.4989, 0.0135, 0.5943], ["Si", 0.6672, 0.3361, 0.5948], ["Si", 0.8379, 0.6777, 0.5973], ["Si", 0.8259, 0.1662, 0.5955], ["C", 0.1662, 0.6704, 0.5804], ["C", 0.3331, 0.0125, 0.5805], ["C", 0.1651, 0.1716, 0.5797], ["C", 0.3346, 0.5052, 0.5805], ["C", 0.4972, 0.8397, 0.582], ["C", 0.4999, 0.3386, 0.5821], ["C", 0.67, 0.6707, 0.5805], ["C", 0.8308, 0.0016, 0.5821], ["C", 0.6675, 0.1722, 0.58], ["C", 0.8334, 0.5064, 0.5829], ["C", 0.0053, 0.8446, 0.5841], ["C", 0.9961, 0.3366, 0.5822], ["Si", 0.1664, 0.6677, 0.5401], ["Si", 0.3331, 0.0023, 0.54], ["Si", 0.1663, 0.166, 0.539], ["Si", 0.3341, 0.5014, 0.5392], ["Si", 0.4991, 0.8348, 0.5406], ["Si", 0.5001, 0.3338, 0.5404], ["Si", 0.6681, 0.6671, 0.5401], ["Si", 0.8327, 0.9995, 0.5406], ["Si", 0.6665, 0.1671, 0.5398], ["Si", 0.8335, 0.5019, 0.541], ["Si", 0.0006, 0.8355, 0.5416], ["Si", 0.9985, 0.3339, 0.5397], ["C", 0.1667, 0.5, 0.5266], ["C", 0.3333, 0.8333, 0.5266], ["C", 0.1667, 1.0, 0.5266], ["C", 0.3333, 0.3333, 0.5266], ["C", 0.5, 0.6667, 0.5266], ["C", 0.5, 0.1667, 0.5266], ["C", 0.6667, 0.5, 0.5266], ["C", 0.8333, 0.8333, 0.5266], ["C", 0.6667, 1.0, 0.5266], ["C", 0.8333, 0.3333, 0.5266], ["C", 0.0, 0.6667, 0.5266], ["C", 0.0, 0.1667, 0.5266], ["Si", 0.1667, 0.5, 0.4855], ["Si", 0.3333, 0.8333, 0.4855], ["Si", 0.1667, 1.0, 0.4855], ["Si", 0.3333, 0.3333, 0.4855], ["Si", 0.5, 0.6667, 0.4855], ["Si", 0.5, 0.1667, 0.4855], ["Si", 0.6667, 0.5, 0.4855], ["Si", 0.8333, 0.8333, 0.4855], ["Si", 0.6667, 1.0, 0.4855], ["Si", 0.8333, 0.3333, 0.4855], ["Si", 0.0, 0.6667, 0.4855], ["Si", 0.0, 0.1667, 0.4855], ["C", 0.1667, 0.6667, 0.4718], ["C", 0.3333, 0.0, 0.4718], ["C", 0.1667, 0.1667, 0.4718], ["C", 0.3333, 0.5, 0.4718], ["C", 0.5, 0.8333, 0.4718], ["C", 0.5, 0.3333, 0.4718], ["C", 0.6667, 0.6667, 0.4718], ["C", 0.8333, 0.0, 0.4718], ["C", 0.6667, 0.1667, 0.4718], ["C", 0.8333, 0.5, 0.4718], ["C", 0.0, 0.8333, 0.4718], ["C", 0.0, 0.3333, 0.4718], ["Si", 0.1667, 0.6667, 0.4308], ["Si", 0.3333, 0.0, 0.4308], ["Si", 0.1667, 0.1667, 0.4308], ["Si", 0.3333, 0.5, 0.4308], ["Si", 0.5, 0.8333, 0.4308], ["Si", 0.5, 0.3333, 0.4308], ["Si", 0.6667, 0.6667, 0.4308], ["Si", 0.8333, 0.0, 0.4308], ["Si", 0.6667, 0.1667, 0.4308], ["Si", 0.8333, 0.5, 0.4308], ["Si", 0.0, 0.8333, 0.4308], ["Si", 0.0, 0.3333, 0.4308], ["C", 1.0, 0.5, 0.4173], ["C", 0.1667, 0.8333, 0.4173], ["C", 0.0, 0.0, 0.4173], ["C", 0.1667, 0.3333, 0.4173], ["C", 0.3333, 0.6667, 0.4173], ["C", 0.3333, 0.1667, 0.4173], ["C", 0.5, 0.5, 0.4173], ["C", 0.6667, 0.8333, 0.4173], ["C", 0.5, 1.0, 0.4173], ["C", 0.6667, 0.3333, 0.4173], ["C", 0.8333, 0.6667, 0.4173], ["C", 0.8333, 0.1667, 0.4173], ["Si", 1.0, 0.5, 0.3762], ["Si", 0.1667, 0.8333, 0.3762], ["Si", 0.0, 0.0, 0.3762], ["Si", 0.1667, 0.3333, 0.3762], ["Si", 0.3333, 0.6667, 0.3762], ["Si", 0.3333, 0.1667, 0.3762], ["Si", 0.5, 0.5, 0.3762], ["Si", 0.6667, 0.8333, 0.3762], ["Si", 0.5, 1.0, 0.3762], ["Si", 0.6667, 0.3333, 0.3762], ["Si", 0.8333, 0.6667, 0.3762], ["Si", 0.8333, 0.1667, 0.3762], ["C", 0.1667, 0.6667, 0.3625], ["C", 0.3333, 0.0, 0.3625], ["C", 0.1667, 0.1667, 0.3625], ["C", 0.3333, 0.5, 0.3625], ["C", 0.5, 0.8333, 0.3625], ["C", 0.5, 0.3333, 0.3625], ["C", 0.6667, 0.6667, 0.3625], ["C", 0.8333, 0.0, 0.3625], ["C", 0.6667, 0.1667, 0.3625], ["C", 0.8333, 0.5, 0.3625], ["C", 0.0, 0.8333, 0.3625], ["C", 0.0, 0.3333, 0.3625], ["H", 0.1667, 0.6667, 0.3393], ["H", 0.3333, 0.0, 0.3393], ["H", 0.1667, 0.1667, 0.3393], ["H", 0.3333, 0.5, 0.3393], ["H", 0.5, 0.8333, 0.3393], ["H", 0.5, 0.3333, 0.3393], ["H", 0.6667, 0.6667, 0.3393], ["H", 0.8333, 0.0, 0.3393], ["H", 0.6667, 0.1667, 0.3393], ["H", 0.8333, 0.5, 0.3393], ["H", 0.0, 0.8333, 0.3393], ["H", 0.0, 0.3333, 0.3393], ["Si", 0.0011, 0.5069, 0.9986], ["Si", 0.1656, 0.8382, 0.0015], ["Si", 0.9985, 0.0011, 0.0022], ["Si", 0.1662, 0.3314, 0.0005], ["Si", 0.3332, 0.6665, 0.0006], ["Si", 0.3317, 0.1654, 0.9996], ["Si", 0.4954, 0.498, 0.9993], ["Si", 0.6652, 0.83, 0.0011], ["Si", 0.4927, 0.9933, 0.9991], ["Si", 0.6641, 0.3314, 0.0007], ["Si", 0.8321, 0.6629, 0.0012], ["Si", 0.8282, 0.1665, 0.9984], ["C", 0.1676, 0.6693, 0.0135], ["C", 0.3331, 0.0016, 0.0141], ["C", 0.1654, 0.1664, 0.0144], ["C", 0.3297, 0.4988, 0.0139], ["C", 0.4988, 0.8311, 0.0139], ["C", 0.4975, 0.3328, 0.0133], ["C", 0.6642, 0.6629, 0.0135], ["C", 0.8315, 0.0024, 0.0136], ["C", 0.6624, 0.1623, 0.0124], ["C", 0.833, 0.4977, 0.0145], ["C", 0.9959, 0.8334, 0.0144], ["C", 0.9975, 0.334, 0.011], ["Si", 0.1669, 0.667, 0.0546], ["Si", 0.3338, 0.0006, 0.0548], ["Si", 0.1668, 0.1668, 0.0551], ["Si", 0.3328, 0.4998, 0.0548], ["Si", 0.4994, 0.8329, 0.0548], ["Si", 0.4996, 0.3334, 0.0544], ["Si", 0.6659, 0.6655, 0.0546], ["Si", 0.8329, 0.001, 0.0548], ["Si", 0.666, 0.1655, 0.0542], ["Si", 0.8335, 0.4996, 0.0549], ["Si", 0.9992, 0.8333, 0.0552], ["Si", 0.9991, 0.3334, 0.0539], ["C", 0.1667, 0.5, 0.0682], ["C", 0.3333, 0.8333, 0.0682], ["C", 0.1667, 1.0, 0.0682], ["C", 0.3333, 0.3333, 0.0682], ["C", 0.5, 0.6667, 0.0682], ["C", 0.5, 0.1667, 0.0682], ["C", 0.6667, 0.5, 0.0682], ["C", 0.8333, 0.8333, 0.0682], ["C", 0.6667, 1.0, 0.0682], ["C", 0.8333, 0.3333, 0.0682], ["C", 0.0, 0.6667, 0.0682], ["C", 0.0, 0.1667, 0.0682], ["Si", 0.1667, 0.5, 0.1093], ["Si", 0.3333, 0.8333, 0.1093], ["Si", 0.1667, 1.0, 0.1093], ["Si", 0.3333, 0.3333, 0.1093], ["Si", 0.5, 0.6667, 0.1093], ["Si", 0.5, 0.1667, 0.1093], ["Si", 0.6667, 0.5, 0.1093], ["Si", 0.8333, 0.8333, 0.1093], ["Si", 0.6667, 1.0, 0.1093], ["Si", 0.8333, 0.3333, 0.1093], ["Si", 0.0, 0.6667, 0.1093], ["Si", 0.0, 0.1667, 0.1093], ["C", 0.1667, 0.6667, 0.123], ["C", 0.3333, 0.0, 0.123], ["C", 0.1667, 0.1667, 0.123], ["C", 0.3333, 0.5, 0.123], ["C", 0.5, 0.8333, 0.123], ["C", 0.5, 0.3333, 0.123], ["C", 0.6667, 0.6667, 0.123], ["C", 0.8333, 0.0, 0.123], ["C", 0.6667, 0.1667, 0.123], ["C", 0.8333, 0.5, 0.123], ["C", 0.0, 0.8333, 0.123], ["C", 0.0, 0.3333, 0.123], ["Si", 0.1667, 0.6667, 0.1639], ["Si", 0.3333, 0.0, 0.1639], ["Si", 0.1667, 0.1667, 0.1639], ["Si", 0.3333, 0.5, 0.1639], ["Si", 0.5, 0.8333, 0.1639], ["Si", 0.5, 0.3333, 0.1639], ["Si", 0.6667, 0.6667, 0.1639], ["Si", 0.8333, 0.0, 0.1639], ["Si", 0.6667, 0.1667, 0.1639], ["Si", 0.8333, 0.5, 0.1639], ["Si", 0.0, 0.8333, 0.1639], ["Si", 0.0, 0.3333, 0.1639], ["C", 1.0, 0.5, 0.1775], ["C", 0.1667, 0.8333, 0.1775], ["C", 0.0, 0.0, 0.1775], ["C", 0.1667, 0.3333, 0.1775], ["C", 0.3333, 0.6667, 0.1775], ["C", 0.3333, 0.1667, 0.1775], ["C", 0.5, 0.5, 0.1775], ["C", 0.6667, 0.8333, 0.1775], ["C", 0.5, 1.0, 0.1775], ["C", 0.6667, 0.3333, 0.1775], ["C", 0.8333, 0.6667, 0.1775], ["C", 0.8333, 0.1667, 0.1775], ["Si", 1.0, 0.5, 0.2186], ["Si", 0.1667, 0.8333, 0.2186], ["Si", 0.0, 0.0, 0.2186], ["Si", 0.1667, 0.3333, 0.2186], ["Si", 0.3333, 0.6667, 0.2186], ["Si", 0.3333, 0.1667, 0.2186], ["Si", 0.5, 0.5, 0.2186], ["Si", 0.6667, 0.8333, 0.2186], ["Si", 0.5, 1.0, 0.2186], ["Si", 0.6667, 0.3333, 0.2186], ["Si", 0.8333, 0.6667, 0.2186], ["Si", 0.8333, 0.1667, 0.2186], ["C", 0.1667, 0.6667, 0.2323], ["C", 0.3333, 0.0, 0.2323], ["C", 0.1667, 0.1667, 0.2323], ["C", 0.3333, 0.5, 0.2323], ["C", 0.5, 0.8333, 0.2323], ["C", 0.5, 0.3333, 0.2323], ["C", 0.6667, 0.6667, 0.2323], ["C", 0.8333, 0.0, 0.2323], ["C", 0.6667, 0.1667, 0.2323], ["C", 0.8333, 0.5, 0.2323], ["C", 0.0, 0.8333, 0.2323], ["C", 0.0, 0.3333, 0.2323], ["H", 0.1667, 0.6667, 0.2555], ["H", 0.3333, 0.0, 0.2555], ["H", 0.1667, 0.1667, 0.2555], ["H", 0.3333, 0.5, 0.2555], ["H", 0.5, 0.8333, 0.2555], ["H", 0.5, 0.3333, 0.2555], ["H", 0.6667, 0.6667, 0.2555], ["H", 0.8333, 0.0, 0.2555], ["H", 0.6667, 0.1667, 0.2555], ["H", 0.8333, 0.5, 0.2555], ["H", 0.0, 0.8333, 0.2555], ["H", 0.0, 0.3333, 0.2555], ["O", 0.1545, 0.8436, 0.9667], ["O", 0.9801, 0.7545, 0.8429], ["O", 0.9063, 0.9833, 0.8662], ["O", 0.9976, 0.0196, 0.9652], ["B", 0.105, 0.3454, 0.6798], ["Al", 0.8269, 0.9818, 0.9499], ["Al", 0.5841, 0.2757, 0.7416], ["Al", 0.8934, 0.332, 0.783], ["O", 0.423, 0.7272, 0.8186], ["N", 0.1973, 0.3024, 0.6647], ["N", 0.9991, 0.5286, 0.7227], ["B", 0.7491, 0.0351, 0.7961], ["B", 0.3536, 0.9584, 0.6453], ["O", 0.0243, 0.8622, 0.6654], ["O", 0.3148, 0.9309, 0.8161], ["B", 0.655, 0.5236, 0.8289], ["B", 0.7148, 0.1065, 0.7503], ["Al", 0.8462, 0.5817, 0.7153], ["O", 0.9838, 0.2906, 0.9088], ["N", 0.0551, 0.5382, 0.8956], ["O", 0.0087, 0.5317, 0.9633], ["N", 0.7624, 0.9465, 0.6802], ["N", 0.5658, 0.4086, 0.7647], ["N", 0.7623, 0.6275, 0.8126], ["O", 0.1256, 0.1343, 0.9118], ["B", 0.6062, 0.3369, 0.6879], ["O", 0.6573, 0.5251, 0.9174], ["N", 0.2446, 0.4769, 0.9107], ["N", 0.5779, 0.197, 0.676], ["O", 0.9374, 0.9413, 0.7544], ["Al", 0.3902, 0.823, 0.9404], ["O", 0.3537, 0.1546, 0.8313], ["O", 0.6449, 0.8018, 0.6289], ["N", 0.9954, 0.8172, 0.7913], ["O", 0.8105, 0.3957, 0.9175], ["O", 0.1168, 0.644, 0.8287], ["B", 0.642, 0.8021, 0.6873], ["N", 0.023, 0.0852, 0.633], ["N", 0.5031, 0.5278, 0.6311], ["B", 0.5837, 0.1854, 0.6452], ["N", 0.4909, 0.0487, 0.6307], ["B", 0.6013, 0.6831, 0.8803], ["Al", 0.8784, 0.0939, 0.6565], ["O", 0.8442, 0.1815, 0.8062], ["N", 0.341, 0.9787, 0.6754], ["O", 0.7417, 0.0894, 0.7213], ["O", 0.0747, 0.2357, 0.7557], ["B", 0.9221, 0.5239, 0.9058], ["O", 0.8091, 0.1597, 0.6303], ["O", 0.3255, 0.6058, 0.8635], ["N", 0.9181, 0.6537, 0.9128], ["O", 0.6159, 0.8237, 0.7165], ["O", 0.1722, 0.9109, 0.724], ["B", 0.9139, 0.7352, 0.816], ["O", 0.9537, 0.2575, 0.6841], ["B", 0.4491, 0.0907, 0.6925], ["O", 0.2219, 0.7572, 0.9217], ["Al", 0.1778, 0.6662, 0.6446], ["O", 0.2925, 0.3319, 0.8377], ["N", 0.8035, 0.9841, 0.9108], ["N", 0.2542, 0.0739, 0.765], ["O", 0.3008, 0.2089, 0.6312], ["O", 0.4765, 0.4983, 0.9643], ["B", 0.1736, 0.3711, 0.7654], ["O", 0.2112, 0.7507, 0.7746], ["B", 0.4398, 0.4148, 0.7659], ["O", 0.8444, 0.6507, 0.9658], ["B", 0.1031, 0.566, 0.6994], ["Al", 0.1587, 0.8685, 0.6873], ["Al", 0.8085, 0.2342, 0.9251], ["O", 0.3401, 0.6604, 0.9636], ["Al", 0.1954, 0.9111, 0.7855], ["O", 0.6588, 0.3159, 0.6301], ["O", 0.3191, 0.6483, 0.6301], ["O", 0.7611, 0.9402, 0.813], ["Al", 0.8422, 0.3105, 0.7144], ["B", 0.1585, 0.6977, 0.8953], ["N", 0.4934, 0.0616, 0.8556], ["B", 0.4419, 0.6916, 0.8453], ["B", 0.0863, 0.7213, 0.8476], ["N", 0.7137, 0.3869, 0.7109], ["O", 0.048, 0.2313, 0.8531], ["O", 0.3112, 0.1591, 0.9647], ["O", 0.4726, 0.9682, 0.9644], ["B", 0.7746, 0.6418, 0.9067], ["O", 0.182, 0.3277, 0.9639], ["O", 0.5281, 0.85, 0.9157], ["N", 0.4306, 0.117, 0.7232], ["B", 0.1527, 0.2395, 0.8333], ["Al", 0.1676, 0.1579, 0.9474], ["O", 0.0824, 0.136, 0.8111], ["O", 0.8405, 0.6896, 0.6326], ["B", 0.4045, 0.2994, 0.8363], ["Al", 0.7417, 0.4824, 0.9437], ["Al", 0.3983, 0.3833, 0.657], ["O", 0.8314, 0.6493, 0.6832], ["N", 0.5471, 0.4104, 0.8395], ["Al", 0.2787, 0.7451, 0.8103], ["O", 0.1711, 0.7805, 0.8724], ["Al", 0.913, 0.0696, 0.8314], ["Al", 0.0356, 0.6986, 0.9459], ["O", 0.0173, 0.5218, 0.6309], ["O", 0.0931, 0.442, 0.7752], ["B", 0.82, 0.8932, 0.888], ["N", 0.323, 0.425, 0.7676], ["B", 0.1606, 0.1874, 0.6436], ["N", 0.2261, 0.8457, 0.6305], ["N", 0.7557, 0.2537, 0.7543], ["B", 0.9007, 0.7371, 0.6603], ["O", 0.5801, 0.7432, 0.8559], ["O", 0.4861, 0.5823, 0.8957], ["O", 0.5588, 0.6787, 0.6729], ["O", 0.5154, 0.3872, 0.6831], ["B", 0.9236, 0.8176, 0.7639], ["Al", 0.0949, 0.094, 0.7693], ["B", 0.6524, 0.9683, 0.9085], ["O", 0.1431, 0.6865, 0.6825], ["Al", 0.0662, 0.5862, 0.7615], ["B", 0.3498, 0.5543, 0.8889], ["O", 0.6687, 0.3318, 0.9657], ["Al", 0.0038, 0.1492, 0.8903], ["B", 0.2857, 0.0353, 0.7366], ["O", 0.165, 0.4855, 0.6905], ["B", 0.7163, 0.9628, 0.708], ["B", 0.5742, 0.0919, 0.8779], ["B", 0.0969, 0.4368, 0.905], ["N", 0.6617, 0.1054, 0.901], ["B", 0.3933, 0.0523, 0.835], ["Al", 0.7496, 0.5415, 0.7773], ["O", 0.6734, 0.0021, 0.7707], ["O", 0.8959, 0.5012, 0.7813], ["O", 0.8233, 0.1505, 0.9602], ["O", 0.682, 0.8386, 0.9661], ["N", 0.7501, 0.7399, 0.8893], ["Al", 0.3287, 0.4955, 0.9468], ["O", 0.8416, 0.6784, 0.7488], ["B", 0.5695, 0.67, 0.6432]]}, "structure_after_r2scan": {"lattice_angstrom": [[9.228, 5.328, 0.0], [-9.228, 5.328, 0.0], [0.0, 0.0, 46.077]], "sites_fractional": [["Si", 0.0011, 0.5042, 0.5956], ["Si", 0.1779, 0.838, 0.5952], ["Si", 0.003, 0.0109, 0.597], ["Si", 0.1663, 0.336, 0.5871], ["Si", 0.3314, 0.6658, 0.5948], ["Si", 0.3316, 0.1728, 0.5942], ["Si", 0.5046, 0.5038, 0.5946], ["Si", 0.6619, 0.828, 0.5941], ["Si", 0.4993, 0.0081, 0.5939], ["Si", 0.6672, 0.3318, 0.5949], ["Si", 0.8389, 0.6742, 0.5974], ["Si", 0.8268, 0.1621, 0.5956], ["C", 0.1662, 0.6664, 0.5801], ["C", 0.3333, 0.0078, 0.5801], ["C", 0.1667, 0.1692, 0.5796], ["C", 0.3354, 0.5014, 0.5803], ["C", 0.4979, 0.8358, 0.5817], ["C", 0.5008, 0.335, 0.5818], ["C", 0.6709, 0.6677, 0.5806], ["C", 0.8315, 0.9979, 0.5822], ["C", 0.6684, 0.1688, 0.58], ["C", 0.8333, 0.5031, 0.5829], ["C", 0.006, 0.8408, 0.5838], ["C", 0.9966, 0.333, 0.5821], ["Si", 0.1663, 0.6669, 0.5401], ["Si", 0.333, 0.0015, 0.5399], ["Si", 0.1667, 0.1659, 0.539], ["Si", 0.334, 0.5005, 0.5392], ["Si", 0.4992, 0.8341, 0.5405], ["Si", 0.5004, 0.3333, 0.5404], ["Si", 0.6683, 0.6666, 0.5402], ["Si", 0.8326, 0.9986, 0.5408], ["Si", 0.6668, 0.1665, 0.5399], ["Si", 0.8334, 0.5013, 0.5411], ["Si", 0.0007, 0.8347, 0.5415], ["Si", 0.9987, 0.3332, 0.5398], ["C", 0.1667, 0.5, 0.5266], ["C", 0.3333, 0.8333, 0.5266], ["C", 0.1667, 1.0, 0.5266], ["C", 0.3333, 0.3333, 0.5266], ["C", 0.5, 0.6667, 0.5266], ["C", 0.5, 0.1667, 0.5266], ["C", 0.6667, 0.5, 0.5266], ["C", 0.8333, 0.8333, 0.5266], ["C", 0.6667, 1.0, 0.5266], ["C", 0.8333, 0.3333, 0.5266], ["C", 0.0, 0.6667, 0.5266], ["C", 0.0, 0.1667, 0.5266], ["Si", 0.1667, 0.5, 0.4855], ["Si", 0.3333, 0.8333, 0.4855], ["Si", 0.1667, 1.0, 0.4855], ["Si", 0.3333, 0.3333, 0.4855], ["Si", 0.5, 0.6667, 0.4855], ["Si", 0.5, 0.1667, 0.4855], ["Si", 0.6667, 0.5, 0.4855], ["Si", 0.8333, 0.8333, 0.4855], ["Si", 0.6667, 1.0, 0.4855], ["Si", 0.8333, 0.3333, 0.4855], ["Si", 0.0, 0.6667, 0.4855], ["Si", 0.0, 0.1667, 0.4855], ["C", 0.1667, 0.6667, 0.4718], ["C", 0.3333, 0.0, 0.4718], ["C", 0.1667, 0.1667, 0.4718], ["C", 0.3333, 0.5, 0.4718], ["C", 0.5, 0.8333, 0.4718], ["C", 0.5, 0.3333, 0.4718], ["C", 0.6667, 0.6667, 0.4718], ["C", 0.8333, 0.0, 0.4718], ["C", 0.6667, 0.1667, 0.4718], ["C", 0.8333, 0.5, 0.4718], ["C", 0.0, 0.8333, 0.4718], ["C", 0.0, 0.3333, 0.4718], ["Si", 0.1667, 0.6667, 0.4308], ["Si", 0.3333, 0.0, 0.4308], ["Si", 0.1667, 0.1667, 0.4308], ["Si", 0.3333, 0.5, 0.4308], ["Si", 0.5, 0.8333, 0.4308], ["Si", 0.5, 0.3333, 0.4308], ["Si", 0.6667, 0.6667, 0.4308], ["Si", 0.8333, 0.0, 0.4308], ["Si", 0.6667, 0.1667, 0.4308], ["Si", 0.8333, 0.5, 0.4308], ["Si", 0.0, 0.8333, 0.4308], ["Si", 0.0, 0.3333, 0.4308], ["C", 1.0, 0.5, 0.4173], ["C", 0.1667, 0.8333, 0.4173], ["C", 0.0, 0.0, 0.4173], ["C", 0.1667, 0.3333, 0.4173], ["C", 0.3333, 0.6667, 0.4173], ["C", 0.3333, 0.1667, 0.4173], ["C", 0.5, 0.5, 0.4173], ["C", 0.6667, 0.8333, 0.4173], ["C", 0.5, 1.0, 0.4173], ["C", 0.6667, 0.3333, 0.4173], ["C", 0.8333, 0.6667, 0.4173], ["C", 0.8333, 0.1667, 0.4173], ["Si", 1.0, 0.5, 0.3762], ["Si", 0.1667, 0.8333, 0.3762], ["Si", 0.0, 0.0, 0.3762], ["Si", 0.1667, 0.3333, 0.3762], ["Si", 0.3333, 0.6667, 0.3762], ["Si", 0.3333, 0.1667, 0.3762], ["Si", 0.5, 0.5, 0.3762], ["Si", 0.6667, 0.8333, 0.3762], ["Si", 0.5, 1.0, 0.3762], ["Si", 0.6667, 0.3333, 0.3762], ["Si", 0.8333, 0.6667, 0.3762], ["Si", 0.8333, 0.1667, 0.3762], ["C", 0.1667, 0.6667, 0.3625], ["C", 0.3333, 0.0, 0.3625], ["C", 0.1667, 0.1667, 0.3625], ["C", 0.3333, 0.5, 0.3625], ["C", 0.5, 0.8333, 0.3625], ["C", 0.5, 0.3333, 0.3625], ["C", 0.6667, 0.6667, 0.3625], ["C", 0.8333, 0.0, 0.3625], ["C", 0.6667, 0.1667, 0.3625], ["C", 0.8333, 0.5, 0.3625], ["C", 0.0, 0.8333, 0.3625], ["C", 0.0, 0.3333, 0.3625], ["H", 0.1667, 0.6667, 0.3393], ["H", 0.3333, 0.0, 0.3393], ["H", 0.1667, 0.1667, 0.3393], ["H", 0.3333, 0.5, 0.3393], ["H", 0.5, 0.8333, 0.3393], ["H", 0.5, 0.3333, 0.3393], ["H", 0.6667, 0.6667, 0.3393], ["H", 0.8333, 0.0, 0.3393], ["H", 0.6667, 0.1667, 0.3393], ["H", 0.8333, 0.5, 0.3393], ["H", 0.0, 0.8333, 0.3393], ["H", 0.0, 0.3333, 0.3393], ["Si", 0.0022, 0.505, 0.9988], ["Si", 0.1668, 0.8367, 0.0013], ["Si", 0.0002, 0.9994, 0.0023], ["Si", 0.1675, 0.3298, 0.0004], ["Si", 0.3343, 0.6643, 0.0007], ["Si", 0.334, 0.1643, 0.0], ["Si", 0.4978, 0.4967, 0.9994], ["Si", 0.6661, 0.8282, 0.0012], ["Si", 0.4939, 0.9915, 0.999], ["Si", 0.6651, 0.3299, 0.0008], ["Si", 0.833, 0.6609, 0.0006], ["Si", 0.8299, 0.1649, 0.9981], ["C", 0.169, 0.6681, 0.0136], ["C", 0.3343, 0.9998, 0.0142], ["C", 0.1666, 0.1651, 0.0145], ["C", 0.331, 0.4971, 0.0139], ["C", 0.4998, 0.8295, 0.0139], ["C", 0.4992, 0.3318, 0.0136], ["C", 0.6658, 0.6618, 0.0135], ["C", 0.8329, 0.0011, 0.0136], ["C", 0.6637, 0.1607, 0.0123], ["C", 0.8339, 0.4964, 0.0145], ["C", 0.9969, 0.8316, 0.0143], ["C", 0.9988, 0.3325, 0.0109], ["Si", 0.1672, 0.6669, 0.0545], ["Si", 0.3339, 0.0002, 0.0547], ["Si", 0.1669, 0.1666, 0.0551], ["Si", 0.3329, 0.4995, 0.0547], ["Si", 0.4995, 0.8325, 0.0547], ["Si", 0.4998, 0.3332, 0.0544], ["Si", 0.6663, 0.6651, 0.0545], ["Si", 0.8331, 0.0008, 0.0547], ["Si", 0.6661, 0.165, 0.054], ["Si", 0.8336, 0.4994, 0.0548], ["Si", 0.9991, 0.8328, 0.055], ["Si", 0.9992, 0.3331, 0.0538], ["C", 0.1667, 0.5, 0.0682], ["C", 0.3333, 0.8333, 0.0682], ["C", 0.1667, 1.0, 0.0682], ["C", 0.3333, 0.3333, 0.0682], ["C", 0.5, 0.6667, 0.0682], ["C", 0.5, 0.1667, 0.0682], ["C", 0.6667, 0.5, 0.0682], ["C", 0.8333, 0.8333, 0.0682], ["C", 0.6667, 1.0, 0.0682], ["C", 0.8333, 0.3333, 0.0682], ["C", 0.0, 0.6667, 0.0682], ["C", 0.0, 0.1667, 0.0682], ["Si", 0.1667, 0.5, 0.1093], ["Si", 0.3333, 0.8333, 0.1093], ["Si", 0.1667, 1.0, 0.1093], ["Si", 0.3333, 0.3333, 0.1093], ["Si", 0.5, 0.6667, 0.1093], ["Si", 0.5, 0.1667, 0.1093], ["Si", 0.6667, 0.5, 0.1093], ["Si", 0.8333, 0.8333, 0.1093], ["Si", 0.6667, 1.0, 0.1093], ["Si", 0.8333, 0.3333, 0.1093], ["Si", 0.0, 0.6667, 0.1093], ["Si", 0.0, 0.1667, 0.1093], ["C", 0.1667, 0.6667, 0.123], ["C", 0.3333, 0.0, 0.123], ["C", 0.1667, 0.1667, 0.123], ["C", 0.3333, 0.5, 0.123], ["C", 0.5, 0.8333, 0.123], ["C", 0.5, 0.3333, 0.123], ["C", 0.6667, 0.6667, 0.123], ["C", 0.8333, 0.0, 0.123], ["C", 0.6667, 0.1667, 0.123], ["C", 0.8333, 0.5, 0.123], ["C", 0.0, 0.8333, 0.123], ["C", 0.0, 0.3333, 0.123], ["Si", 0.1667, 0.6667, 0.1639], ["Si", 0.3333, 0.0, 0.1639], ["Si", 0.1667, 0.1667, 0.1639], ["Si", 0.3333, 0.5, 0.1639], ["Si", 0.5, 0.8333, 0.1639], ["Si", 0.5, 0.3333, 0.1639], ["Si", 0.6667, 0.6667, 0.1639], ["Si", 0.8333, 0.0, 0.1639], ["Si", 0.6667, 0.1667, 0.1639], ["Si", 0.8333, 0.5, 0.1639], ["Si", 0.0, 0.8333, 0.1639], ["Si", 0.0, 0.3333, 0.1639], ["C", 1.0, 0.5, 0.1775], ["C", 0.1667, 0.8333, 0.1775], ["C", 0.0, 0.0, 0.1775], ["C", 0.1667, 0.3333, 0.1775], ["C", 0.3333, 0.6667, 0.1775], ["C", 0.3333, 0.1667, 0.1775], ["C", 0.5, 0.5, 0.1775], ["C", 0.6667, 0.8333, 0.1775], ["C", 0.5, 1.0, 0.1775], ["C", 0.6667, 0.3333, 0.1775], ["C", 0.8333, 0.6667, 0.1775], ["C", 0.8333, 0.1667, 0.1775], ["Si", 1.0, 0.5, 0.2186], ["Si", 0.1667, 0.8333, 0.2186], ["Si", 0.0, 0.0, 0.2186], ["Si", 0.1667, 0.3333, 0.2186], ["Si", 0.3333, 0.6667, 0.2186], ["Si", 0.3333, 0.1667, 0.2186], ["Si", 0.5, 0.5, 0.2186], ["Si", 0.6667, 0.8333, 0.2186], ["Si", 0.5, 1.0, 0.2186], ["Si", 0.6667, 0.3333, 0.2186], ["Si", 0.8333, 0.6667, 0.2186], ["Si", 0.8333, 0.1667, 0.2186], ["C", 0.1667, 0.6667, 0.2323], ["C", 0.3333, 0.0, 0.2323], ["C", 0.1667, 0.1667, 0.2323], ["C", 0.3333, 0.5, 0.2323], ["C", 0.5, 0.8333, 0.2323], ["C", 0.5, 0.3333, 0.2323], ["C", 0.6667, 0.6667, 0.2323], ["C", 0.8333, 0.0, 0.2323], ["C", 0.6667, 0.1667, 0.2323], ["C", 0.8333, 0.5, 0.2323], ["C", 0.0, 0.8333, 0.2323], ["C", 0.0, 0.3333, 0.2323], ["H", 0.1667, 0.6667, 0.2555], ["H", 0.3333, 0.0, 0.2555], ["H", 0.1667, 0.1667, 0.2555], ["H", 0.3333, 0.5, 0.2555], ["H", 0.5, 0.8333, 0.2555], ["H", 0.5, 0.3333, 0.2555], ["H", 0.6667, 0.6667, 0.2555], ["H", 0.8333, 0.0, 0.2555], ["H", 0.6667, 0.1667, 0.2555], ["H", 0.8333, 0.5, 0.2555], ["H", 0.0, 0.8333, 0.2555], ["H", 0.0, 0.3333, 0.2555], ["O", 0.1566, 0.8425, 0.9666], ["O", 0.9952, 0.7382, 0.8426], ["O", 0.9162, 0.9805, 0.8673], ["O", 0.0015, 0.0176, 0.9654], ["B", 0.1161, 0.3322, 0.6802], ["Al", 0.8295, 0.9756, 0.9505], ["Al", 0.5924, 0.253, 0.7426], ["Al", 0.9011, 0.3094, 0.7839], ["O", 0.4319, 0.6937, 0.8164], ["N", 0.2076, 0.2902, 0.6648], ["N", 0.0057, 0.5074, 0.7225], ["B", 0.7714, 0.01, 0.7957], ["B", 0.3556, 0.9483, 0.6451], ["O", 0.0274, 0.8467, 0.6677], ["O", 0.3289, 0.9024, 0.8147], ["B", 0.6749, 0.4969, 0.8299], ["B", 0.7287, 0.0856, 0.7509], ["Al", 0.8521, 0.5611, 0.7152], ["O", 0.9947, 0.2813, 0.9061], ["N", 0.067, 0.5313, 0.8958], ["O", 0.012, 0.5301, 0.9637], ["N", 0.7751, 0.9355, 0.6796], ["N", 0.5754, 0.3865, 0.7657], ["N", 0.7749, 0.6059, 0.8131], ["O", 0.1388, 0.1257, 0.9121], ["B", 0.6128, 0.3209, 0.6885], ["O", 0.6692, 0.5115, 0.9156], ["N", 0.2553, 0.4678, 0.9104], ["N", 0.5818, 0.1829, 0.6755], ["O", 0.9561, 0.9217, 0.7538], ["Al", 0.3965, 0.8181, 0.9407], ["O", 0.3736, 0.1275, 0.8302], ["O", 0.6416, 0.7942, 0.6289], ["N", 0.0069, 0.7926, 0.7908], ["O", 0.8254, 0.3878, 0.9184], ["O", 0.13, 0.6247, 0.8291], ["B", 0.6574, 0.791, 0.6875], ["N", 0.0289, 0.0782, 0.6327], ["N", 0.5058, 0.5199, 0.6312], ["B", 0.5849, 0.1757, 0.6448], ["N", 0.4916, 0.0402, 0.6301], ["B", 0.6134, 0.6713, 0.8801], ["Al", 0.8856, 0.0871, 0.6561], ["O", 0.8605, 0.158, 0.8067], ["N", 0.3457, 0.9624, 0.6754], ["O", 0.7611, 0.0764, 0.7217], ["O", 0.0873, 0.2119, 0.7549], ["B", 0.9342, 0.5156, 0.9061], ["O", 0.8118, 0.1516, 0.6304], ["O", 0.336, 0.5763, 0.8615], ["N", 0.9296, 0.646, 0.9125], ["O", 0.6418, 0.8114, 0.7173], ["O", 0.1858, 0.8859, 0.7251], ["B", 0.9266, 0.7141, 0.8159], ["O", 0.9644, 0.245, 0.6837], ["B", 0.4575, 0.0733, 0.6922], ["O", 0.2279, 0.7518, 0.9222], ["Al", 0.1785, 0.6577, 0.6443], ["O", 0.3231, 0.3113, 0.8362], ["N", 0.8053, 0.9727, 0.9116], ["N", 0.2713, 0.0521, 0.7654], ["O", 0.3067, 0.1995, 0.6306], ["O", 0.4821, 0.4965, 0.9643], ["B", 0.1827, 0.3464, 0.7652], ["O", 0.2208, 0.7231, 0.7739], ["B", 0.4494, 0.3928, 0.7668], ["O", 0.8455, 0.6463, 0.9653], ["B", 0.1117, 0.549, 0.6995], ["Al", 0.1652, 0.851, 0.6884], ["Al", 0.8198, 0.2231, 0.9232], ["O", 0.3421, 0.6555, 0.9638], ["Al", 0.2069, 0.8843, 0.7849], ["O", 0.6576, 0.3079, 0.63], ["O", 0.3184, 0.6394, 0.6296], ["O", 0.7925, 0.9187, 0.8117], ["Al", 0.8509, 0.2927, 0.7152], ["B", 0.1701, 0.6907, 0.8955], ["N", 0.5143, 0.0303, 0.8526], ["B", 0.4527, 0.6622, 0.8434], ["B", 0.1023, 0.7064, 0.8474], ["N", 0.72, 0.3658, 0.7117], ["O", 0.0802, 0.2209, 0.8516], ["O", 0.3169, 0.1586, 0.9652], ["O", 0.4744, 0.9637, 0.9643], ["B", 0.7858, 0.6331, 0.9062], ["O", 0.1849, 0.3249, 0.9638], ["O", 0.5287, 0.8387, 0.9155], ["N", 0.4432, 0.0956, 0.7232], ["B", 0.182, 0.2229, 0.8319], ["Al", 0.173, 0.1543, 0.9479], ["O", 0.1059, 0.1181, 0.8103], ["O", 0.8454, 0.6887, 0.6328], ["B", 0.4305, 0.2723, 0.8358], ["Al", 0.7515, 0.4756, 0.9435], ["Al", 0.4086, 0.3747, 0.6576], ["O", 0.8372, 0.6238, 0.6823], ["N", 0.575, 0.3769, 0.8407], ["Al", 0.2889, 0.7159, 0.8093], ["O", 0.1891, 0.7703, 0.8719], ["Al", 0.9368, 0.0571, 0.8309], ["Al", 0.0451, 0.6959, 0.9457], ["O", 0.0172, 0.5162, 0.6306], ["O", 0.0995, 0.4157, 0.7748], ["B", 0.8295, 0.888, 0.8891], ["N", 0.3319, 0.4025, 0.7681], ["B", 0.1686, 0.1778, 0.6433], ["N", 0.227, 0.8376, 0.6301], ["N", 0.7599, 0.2289, 0.7557], ["B", 0.9051, 0.7227, 0.6609], ["O", 0.591, 0.7196, 0.8542], ["O", 0.4991, 0.5754, 0.8964], ["O", 0.5672, 0.6695, 0.6731], ["O", 0.5256, 0.3758, 0.6833], ["B", 0.9369, 0.7966, 0.7636], ["Al", 0.1135, 0.0748, 0.7691], ["B", 0.6548, 0.9558, 0.9089], ["O", 0.148, 0.6692, 0.6825], ["Al", 0.0735, 0.5612, 0.7612], ["B", 0.362, 0.5394, 0.8884], ["O", 0.6696, 0.3294, 0.966], ["Al", 0.0298, 0.1484, 0.8888], ["B", 0.3003, 0.0126, 0.7371], ["O", 0.177, 0.4714, 0.691], ["B", 0.7381, 0.9511, 0.7082], ["B", 0.5859, 0.0754, 0.8764], ["B", 0.1087, 0.4291, 0.9041], ["N", 0.6671, 0.0938, 0.9007], ["B", 0.4107, 0.0229, 0.8333], ["Al", 0.7598, 0.5216, 0.7777], ["O", 0.695, 0.9787, 0.7704], ["O", 0.9041, 0.4779, 0.7812], ["O", 0.8282, 0.147, 0.9599], ["O", 0.6824, 0.8352, 0.9664], ["N", 0.7623, 0.7343, 0.8896], ["Al", 0.3347, 0.4923, 0.9469], ["O", 0.8499, 0.6568, 0.7486], ["B", 0.572, 0.6621, 0.6432]]}, "definitions": "The barrier for holes is the channel's valence edge less the insulator's, and that for electrons is the insulator's conduction edge less the channel's. By our own rule, the glass's valence edge passes over one filled level for every 20 anions, which in oxides usually puts it 0.2 to 0.7 eV under the highest, and with nitrogen can put it further. Its conduction edge passes over up to as many empty levels that are spread over fewer than ten atoms.", "run_times": ["r²SCAN and HSE06 on the channel's crystal (8 atoms): 8 s on 16 vCPUs (Intel Xeon).", "melt, quench and vibrations of the glass with PET-MAD, 6 runs (138 atoms): 3,059 to 3,346 s each on 4 vCPUs (AMD EPYC).", "r²SCAN relaxation of the glass in the DFT code, 6 runs (138 atoms): 122 to 780 s each on 16 vCPUs (AMD EPYC, Intel Xeon).", "levels of the glass in the DFT code, once with HSE06 and twice with dielectric-dependent PBE0, 6 runs (138 atoms): 186 to 564 s each on 16 vCPUs (AMD EPYC, Intel Xeon).", "melt and quench of the insulator on the channel with PET-MAD, 10 runs (305 atoms): 953 to 2,760 s each on 16 vCPUs (AMD EPYC, Intel Xeon).", "r²SCAN relaxation of the stack in the DFT code, 10 runs (401 atoms): 177 to 413 s each on 16 vCPUs (AMD EPYC, Intel Xeon)."]}